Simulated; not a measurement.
{"formula": "Sc2FeC2", "space_group": "Pnma", "property": "Bader charges", "method": {"name": "r²SCAN, with Bader's analysis of the density", "program": "our DFT code", "known_error": "In our tests on over 100 crystals, our DFT code's and VASP's mean charges of an element differed by 0.01 e in the median, and by about 0.3 e at most, in perchlorates, where our DFT code's match a calculation with all the electrons."}, "notes": ["Sites are numbered by element in the order of the structure's list, and are given only where an element's atoms differ by 0.05 e or more.", "A range is over the atoms of one site, which the magnetic order or its distortion makes unlike.", "A Bader charge is not an oxidation state: in a salt it's usually smaller, and in an alloy it also counts how the atoms share the space.", "Our own script averages the atoms' charges, and gives any maximum of the density on a bond between two like atoms of a non-metal or metalloid to those atoms.", "Electrons between the atoms, as in an electride, count as an atom's unless the density has a maximum there.", "The remaining notes are on the crystal's structure and ground state.", "r²SCAN puts the magnetic metals Cr, Fe and Co too low in energy beside many of their compounds, so one that has been made can seem unstable, most of all where that element is among its competing phases.", "r²SCAN can give a metal moments that are too large, or that the real one lacks, and can choose the wrong order."], "caution": "The crystal's structure or ground state is in some doubt; see the notes after the results.", "structure": {"cell": {"a": 6.067, "b": 4.687, "c": 9.078}, "sites": [["Sc", "4c", 0.0332, 0.25, 0.2161], ["Sc", "4c", 0.1684, 0.25, 0.5601], ["Fe", "4c", 0.2203, 0.25, 0.8643], ["C", "4c", 0.3216, 0.25, 0.0543], ["C", "4c", 0.4515, 0.25, 0.7352]], "relaxed_in": "r²SCAN", "starting_structure": "a calculated one from the Alexandria database"}, "values": {"mean_charges_e": {"Sc": 1.63, "Fe": 0.15, "C": -1.71}, "charges_of_unlike_sites_e": {"Sc1": 1.6, "Sc2": 1.67, "C1": {"from": -1.87, "to": -1.77}, "C2": -1.61}, "mean_basin_volumes_Å3": {"Sc": 10.5, "Fe": 14.8, "C": 14.4}}, "ground_state": {"method": "r²SCAN", "program": "our DFT code", "energy_above_hull_meV_per_atom": 70, "magnetic_order": "ferrimagnetic"}, "notes_on_the_results": {"notes": ["The remaining notes are on the crystal's structure and ground state.", "In its magnetic order, a distortion shifts atoms by up to 0.03 Å, which is averaged out in the structure that is given."]}, "run_times": {"this_property": ["Our DFT code, r²SCAN single point with Bader charges (20 atoms, 336 k-points, spin-polarised): 5.5 min on 16 vCPUs (Intel Xeon)."]}}